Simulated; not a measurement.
{"series": "The residual resistivity of silicides with Zn on sites of Si, about 3 for each 100 of all the crystal's sites", "what_changes": "the host", "about": "These values are gathered from the members' own records, and the series may have further members that aren't given here. A pair of members is compared in the methods that have both. The methods disagree on it if two put it in opposite orders, each by more than any stated margin, and it's otherwise too close to tell if one is within that margin. Signs are counted likewise. A percentage is null where the mean size is within the margin. Agreement between methods doesn't show that they're right.", "quantities": [{"quantity": "the residual resistivity, in µΩ·cm", "methods_and_checks": ["The Kubo–Greenwood formula on plane-wave DFT in VASP, with our own extrapolation from an added scattering rate η to none, in three random supercells of about 200 sites, with their atoms at rest after relaxations by a learned potential and then PBEsol. The cells' scatter leaves a value unsure by several per cent or more, in all the methods alike, so close members' order is unsure. We didn't calculate whether a crystal would hold so much disorder. We compared about 680 of our results with about 3 defects for each 100 sites, in PBEsol, with the dilute limit by another method and program, which they needn't match exactly. In hosts with ample carriers, about 530 defects with no spin gave a median of 0.99 times that limit, with four fifths between 0.78 and 1.22 times, and all between 0.3 and 2.5. Another 70 weak scatterers, whose limit is under 5 µΩ·cm, gave 0.8 to 2.3 times, and 34 that were run with spin 0.2 to 1.9. In semimetals and other hosts with few carriers, 46 gave 0.1 to 3.3 times. That leaves out the cases that we call unresolved and ten whose guests lay in another place, and no larger amount was compared. The functionals share these errors, so their spread is no bound on them. This method narrowly passed its lab check on crystals. r²SCAN (or PBEsol, for three with moments) was off by a factor of 1.32 on average, where our limit for passing is 1.35, against the measured residual resistivities of 21 crystals with 2 to 26% of vacancies or solutes. It gave 0.6 to 1.3 times the measured value, but 3.5 times for one nitride whose perfect crystal is unstable. It put in the right order all ten pairs that differ only in amount, and whose measured values differ by over 20%. None had interstitials or exchanged atoms, and none was of NiAl, TiN, Ru, Mo, Rh or Ir."], "members": [{"member": "NiSi (MnP type), with 3.1 for each 100 of all its sites, which is 6% of its Si sites", "note": "In r²SCAN, PBEsol and LDA the cells differ so much that the value is over 15% unsure. In r²SCAN, PBEsol and LDA a higher range of η moves the value by over 20%.", "r²SCAN": 12.6, "PBEsol": 12.3, "LDA": 12.2}, {"member": "TiSi2 (C54), with 2.9 for each 100 of all its sites, which is 4% of its Si sites", "r²SCAN": 19.9, "PBEsol": 19.9, "LDA": 20.1}], "agreement": {"margin": 2.0, "all methods": {"on_each_member's_sign": {"agree": 2, "disagree": 0}, "on_each_pair's_order": {"agree": 1, "disagree": 0}}, "PBEsol against r²SCAN": {"on_each_member's_sign": {"agree": 2, "disagree": 0}, "on_each_pair's_order": {"agree": 1, "disagree": 0}, "mean_difference": -0.15, "mean_absolute_difference_as_percent_of_the_mean_size": 0.9, "mean_absolute_difference_in_changes_between_members_as_percent_of_their_mean_size": 4.1}, "LDA against r²SCAN": {"on_each_member's_sign": {"agree": 2, "disagree": 0}, "on_each_pair's_order": {"agree": 1, "disagree": 0}, "mean_difference": -0.1, "mean_absolute_difference_as_percent_of_the_mean_size": 1.8, "mean_absolute_difference_in_changes_between_members_as_percent_of_their_mean_size": 8.2}}}]}